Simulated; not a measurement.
{"material": "amorphous Mo₆₀B₄₀", "nominal_atomic_percent": {"B": 40.0, "Mo": 60.0}, "how_its_cells_were_made": "The learned potential PET-MAD-S 1.6 cooled 6 melts of about 100 atoms (starting temperature 3600 to 3900 K) at 98 to 110 K/ps, with its pressure corrected to DFT's, to 45% of their starting temperature, and then to 300 K in a few ps. VASP, in r²SCAN at one k-point, without spin, then relaxed each glass's atoms and volume at 0 K. So fast a quench leaves more disorder than a real glass has, and the composition may really crystallise or unmix.", "cell": "Number 5 of 6. One cell's values scatter about the glass's.", "atoms_in_the_cell": {"B": 40, "Mo": 60}, "structure": {"method": "A learned potential's quench, relaxed in r²SCAN by VASP.", "cubic_cell_side_angstrom": 10.615, "positions_angstrom": {"B": [[5.2, 10.16, 6.26], [2.69, 4.06, 6.89], [9.33, 2.32, 0.68], [3.72, 2.52, 7.71], [8.5, 10.19, 5.84], [4.43, 0.67, 1.84], [2.47, 9.05, 1.63], [0.16, 8.24, 4.81], [8.47, 5.23, 1.11], [10.5, 0.87, 8.19], [4.2, 7.2, 3.89], [1.18, 1.59, 9.56], [7.92, 1.8, 3.57], [0.68, 1.75, 3.62], [8.29, 0.12, 4.11], [2.57, 8.48, 7.35], [5.54, 3.54, 1.17], [7.12, 2.83, 6.92], [4.89, 4.73, 9.17], [0.52, 7.92, 9.45], [8.02, 1.81, 9.96], [5.25, 4.03, 4.57], [7.37, 7.75, 3.1], [8.07, 7.26, 7.8], [9.61, 4.08, 0.56], [1.31, 1.07, 5.18], [4.73, 0.41, 4.71], [9.66, 3.93, 5.5], [6.03, 7.83, 10.31], [4.37, 4.41, 0.23], [10.0, 7.22, 10.49], [0.56, 7.65, 3.17], [8.91, 3.09, 6.84], [6.86, 7.26, 6.39], [1.68, 5.64, 6.11], [7.46, 7.8, 9.33], [4.79, 2.93, 9.1], [8.64, 9.84, 1.16], [8.01, 0.95, 0.86], [2.75, 4.89, 0.86]], "Mo": [[0.24, 8.82, 1.03], [0.33, 4.6, 7.44], [8.9, 7.88, 5.85], [6.62, 9.04, 4.67], [5.23, 4.15, 6.92], [2.25, 7.77, 5.17], [4.56, 5.07, 2.52], [6.46, 5.46, 0.33], [4.64, 9.46, 0.64], [6.95, 9.26, 7.39], [8.15, 5.31, 6.72], [9.83, 3.54, 3.14], [7.44, 3.61, 4.78], [5.58, 1.2, 7.82], [3.53, 2.68, 1.15], [6.0, 6.5, 8.29], [6.75, 1.05, 5.43], [9.35, 8.89, 8.77], [8.14, 7.7, 0.91], [9.66, 1.6, 5.25], [10.0, 3.0, 9.15], [8.37, 1.04, 7.82], [1.26, 3.4, 5.13], [3.44, 5.29, 4.9], [2.66, 3.81, 9.31], [0.9, 2.87, 0.94], [1.14, 5.88, 9.98], [0.53, 7.27, 7.31], [5.81, 1.5, 0.16], [7.59, 3.11, 1.67], [8.24, 5.76, 3.28], [7.04, 3.6, 8.98], [1.94, 4.25, 2.9], [1.98, 0.41, 0.94], [3.16, 6.2, 7.76], [3.41, 0.98, 9.39], [8.85, 5.72, 9.45], [6.75, 10.6, 2.45], [4.55, 9.07, 8.54], [6.18, 6.13, 4.66], [9.91, 0.45, 10.3], [7.15, 10.05, 10.03], [4.04, 6.5, 10.44], [0.18, 9.96, 6.3], [2.49, 6.98, 2.31], [3.03, 10.38, 6.18], [2.52, 8.36, 10.1], [9.67, 0.81, 2.4], [2.84, 1.42, 3.4], [3.93, 9.42, 3.32], [4.64, 7.91, 6.15], [10.57, 5.97, 4.69], [10.55, 5.87, 1.7], [5.56, 7.48, 2.06], [9.21, 8.84, 3.31], [5.47, 2.26, 3.13], [1.31, 9.81, 3.55], [3.87, 2.46, 5.48], [1.6, 1.97, 7.35], [1.36, 9.95, 8.69]]}}, "density": {"method": "The volume that VASP's r²SCAN gave after the learned potential's quench.", "known_error": "Against 31 measured amorphous metals it was 3% high on average, and its root-mean-square error in a change was 9%.", "g_per_cm3": 8.59}, "resistivity": {"method": "Calculated by the Kubo–Greenwood formula, in r²SCAN without spin, by our plane-wave PAW DFT code, at 500 eV on a shifted 3×3×3 mesh. The formula's delta function is broadened to a half-width of 0.1 eV at 1/e of its height. The conductivity is averaged over the axes. The structure is VASP's relaxed one, with no thermal motion, so the temperature enters only by the Fermi function. Spin–orbit coupling, localisation beyond the cell, and a real sample's impurities, voids and surfaces are left out.", "known_error": "It narrowly missed our bar on 93 measured amorphous metals with under 40% of Mn, Fe and Co. It was about 10% low on average, and the root-mean-square error of the logarithm was 26% (32% among films), against 53% for one constant. By a split made afterwards, the 71 that are based on transition metals give 21% against 28%, with 83% of clearly different pairs in the right order, where our bar is 85%. All ten that measure over 300 µΩ cm came out at 0.4 to 0.7 of that. Only one of the 93 held nitrogen, and none was a boride or phosphide of an early transition metal.", "at_300_k_microohm_cm": 150.0, "at_other_broadenings_microohm_cm": {"0.05 eV": 167.0, "0.2 eV": 149.0, "0.4 eV": 144.0}, "notes_on_the_results": {"cautions": ["Among the checked alloys that were calculated at 100 to 200 µΩ cm, one constant did as well as this method (22%), so a small difference from another such alloy may not be real."]}}, "density_of_states": {"method": "Our sums over the same levels, in r²SCAN without spin, by our plane-wave PAW DFT code, each broadened by exp(−x²/s²) with s = 0.15 eV, and counting both spins.", "known_error": "It wasn't checked against measurements. A measured Sommerfeld coefficient is larger than the bare one, by the electrons' coupling to vibrations and spins.", "at_the_fermi_level_per_ev_and_atom": 0.48}, "run_times": ["r²SCAN ground state and Kubo–Greenwood sums in our DFT code (100 atoms): 124 s on 16 vCPUs (AMD EPYC)."]}